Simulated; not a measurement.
{"formula": "BaSrMgAsP", "space_group": "Cmc2_1", "property": "second-order optical susceptibility", "method": {"name": "r²SCAN perturbation theory to third order, for the electrons at low frequency with the ions held, on the structure from r²SCAN+rVV10", "program": "The DFT code, with our own scripts for the figures over directions", "known_error": "In our tests on CdTe, ZnGeP₂, GaAs and ZnO, whose gaps in r²SCAN are under 1.5 eV, the largest entries were 1.2, 1.2, 1.35 and 3.2 times those measured with infrared light (ZnO's by Zu et al., arXiv:2304.14532), and a smaller entry was far rougher."}, "notes": ["The response has local fields but no excitons, and keeps r²SCAN's own gap, which is about 1.3 eV on its k-mesh, though a mesh can miss the band edges.", "d is half of χ⁽²⁾, in Voigt's notation with x, y and z along a, b and c. Symmetry, and Kleinman's at low frequency, gives the entries that aren't listed, and all change sign in the inverted crystal.", "A powder's d is Kurtz and Perry's root mean square over orientations, which ignores phase matching. The largest d is a size, without its sign.", "The remaining notes are on the crystal's structure and ground state.", "The gap in r²SCAN+rVV10 is typically 20 to 30% too narrow, by our tests."], "values": {"powder_d_pm_per_V": 11.9, "largest_d_with_pump_and_harmonic_polarised_alike_pm_per_V": 28.8, "light_polarised_for_that_d": "along c", "d_pm_per_V": {"d33": -28.8, "d31": 4.08, "d32": 0.88}, "refractive_indices_for_light_polarised": {"along a": 2.731, "along b": 2.715, "along c": 2.757}, "miller_ratio_pm_per_V": 0.044}, "structure": {"cell": {"a": 4.463, "b": 17.176, "c": 7.645}, "sites": [["Ba", "4a", 0, 0.2064, 0], ["Sr", "4a", 0, 0.0351, 0.3307], ["Mg", "4a", 0, 0.4073, 0.1768], ["As", "4a", 0, 0.442, 0.5344], ["P", "4a", 0, 0.1624, 0.5974]], "relaxed_in": "r²SCAN+rVV10", "starting_structure": "a calculated one from the Open Quantum Materials Database"}, "ground_state": {"method": "r²SCAN+rVV10", "program": "dft", "energy_above_hull_meV_per_atom": 0, "magnetic_order": "none"}, "notes_on_the_results": {"notes": ["Miller's ratio is the powder's d over the cube of the mean linear susceptibility. The run bounds its own numerical error at 0.06 pm/V in an entry of d."]}, "run_times": {"this_property": ["r²SCAN DFPT Raman tensors and χ⁽²⁾ with their ground state (10 atoms, 75 k-points, 726-point k-mesh for the density and further k-points of its own for the field's response): 8.6 min on 16 vCPUs (Intel Xeon)."]}}